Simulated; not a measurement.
{"series": "On the (100) face of a rock-salt oxide, a metal atom takes 2 OCH₃", "what_changes": "the compound", "about": "These values are gathered from the members' own records, and the series may have further members that aren't given here. A pair of members is compared in the methods that have both. The methods disagree on it if two put it in opposite orders, each by more than any stated margin, and it's otherwise too close to tell if one is within that margin. Signs are counted likewise. A percentage is null where the mean size is within the margin. Agreement between methods doesn't show that they're right.", "quantities": [{"quantity": "the energy to take up the last ligand from its acid, in eV", "methods_and_checks": ["A model of a step in thermal atomic layer etching. Materials and reagents are varied systematically, so this pair needn't be a known or workable etch. Each value is the energy of its equation's right side less the left, so a large positive one is a very unfavourable step. What isn't in square brackets is a gas. Each gas is the one written molecule, though some would condense or form dimers, as those of Al and Ga do strongly. Plane-wave PAW DFT, with no zero-point terms. Learned potentials proposed the structures, r²SCAN+rVV10 converged them, and any other method is a single point on those. RPBE has no dispersion term, so can put a state that dispersion binds, as it does a large adsorbed molecule, far too high. This sort missed our check against whether acetylacetone etches oxide powders continuously, a little or not at all, which tests only an order. Over 9 cases, the energy of an atom's whole removal from one flat face in r²SCAN+rVV10 put 7 of 20 like pairs (35%) in the measured order, where the mark was 75% and chance gives 50%. So these energies alone don't tell which oxides an acid etches. No other acid was tested. Split afterwards, 4 of 6 pairs of one valence were right, but only 3 of the other 14. The likely reason is that these energies lack the entropy of the gas that is used up, and so favour a metal that takes more ligands. With two or more ligands on the atom, one search alone can miss a far lower form. "], "members": [{"member": "CaO", "note": "[Ca with 1 OCH₃, 1 H] + CH₃OH → [Ca with 2 OCH₃, 2 H].", "r²SCAN+rVV10": -1.19, "HSE06-D3(BJ)": -1.23, "rev-vdW-DF2": -1.04, "RPBE": -0.55, "ωB97M-V": -1.11}, {"member": "MgO", "note": "[Mg with 1 OCH₃, 1 H] + CH₃OH → [Mg with 2 OCH₃, 2 H]. By a learned potential, the surface with 1 OCH₃ on its Mg atom and 1 H on its O atoms is metastable by about 1.1 eV.", "r²SCAN+rVV10": -1.55, "HSE06-D3(BJ)": -1.61, "rev-vdW-DF2": -1.36, "RPBE": -0.74, "ωB97M-V": -1.43}, {"member": "NiO", "note": "[Ni with 1 OCH₃, 1 H] + CH₃OH → [Ni with 2 OCH₃, 2 H]. With 2 OCH₃, a form with a ligand on a neighbouring atom may lie lower. In r²SCAN+rVV10 another spin of the surface lies within 0.3 eV, which the other methods didn't calculate and may prefer. By DFT, the surface with 1 OCH₃ on its Ni atom and 1 H on its O atoms is metastable by about 1.2 eV. HSE06-D3(BJ) is less sure here.", "r²SCAN+rVV10": -1.3, "HSE06-D3(BJ)": -1.27, "rev-vdW-DF2": -1.09, "RPBE": -0.37, "ωB97M-V": -1.11}], "agreement": {"margin": 0.03, "all methods but RPBE": {"on_each_member's_sign": {"agree": 3, "disagree": 0}, "on_each_pair's_order": {"agree": 2, "disagree": 0, "too_close_to_tell": 1}}, "all methods": {"on_each_member's_sign": {"agree": 3, "disagree": 0}, "on_each_pair's_order": {"agree": 2, "disagree": 1}}, "HSE06-D3(BJ) against r²SCAN+rVV10": {"on_each_member's_sign": {"agree": 3, "disagree": 0}, "on_each_pair's_order": {"agree": 3, "disagree": 0}, "mean_difference": -0.0233, "mean_absolute_difference_as_percent_of_the_mean_size": 3.2, "mean_absolute_difference_in_changes_between_members_as_percent_of_their_mean_size": 25.0}, "rev-vdW-DF2 against r²SCAN+rVV10": {"on_each_member's_sign": {"agree": 3, "disagree": 0}, "on_each_pair's_order": {"agree": 3, "disagree": 0}, "mean_difference": 0.183, "mean_absolute_difference_as_percent_of_the_mean_size": 13.6, "mean_absolute_difference_in_changes_between_members_as_percent_of_their_mean_size": 16.7}, "ωB97M-V against r²SCAN+rVV10": {"on_each_member's_sign": {"agree": 3, "disagree": 0}, "on_each_pair's_order": {"agree": 2, "disagree": 0, "too_close_to_tell": 1}, "mean_difference": 0.13, "mean_absolute_difference_as_percent_of_the_mean_size": 9.7, "mean_absolute_difference_in_changes_between_members_as_percent_of_their_mean_size": 30.6}, "RPBE against r²SCAN+rVV10": {"on_each_member's_sign": {"agree": 3, "disagree": 0}, "on_each_pair's_order": {"agree": 2, "disagree": 1}, "mean_difference": 0.793, "mean_absolute_difference_as_percent_of_the_mean_size": 58.9, "mean_absolute_difference_in_changes_between_members_as_percent_of_their_mean_size": 80.6}}}, {"quantity": "the energy for the atom to leave with its ligands, in eV", "methods_and_checks": ["A model of a step in thermal atomic layer etching. Materials and reagents are varied systematically, so this pair needn't be a known or workable etch. Each value is the energy of its equation's right side less the left, so a large positive one is a very unfavourable step. What isn't in square brackets is a gas. Each gas is the one written molecule, though some would condense or form dimers, as those of Al and Ga do strongly. Plane-wave PAW DFT, with no zero-point terms. Learned potentials proposed the structures, r²SCAN+rVV10 converged them, and any other method is a single point on those. RPBE has no dispersion term, so can put a state that dispersion binds, as it does a large adsorbed molecule, far too high. This sort missed our check against whether acetylacetone etches oxide powders continuously, a little or not at all, which tests only an order. Over 9 cases, the energy of an atom's whole removal from one flat face in r²SCAN+rVV10 put 7 of 20 like pairs (35%) in the measured order, where the mark was 75% and chance gives 50%. So these energies alone don't tell which oxides an acid etches. No other acid was tested. Split afterwards, 4 of 6 pairs of one valence were right, but only 3 of the other 14. The likely reason is that these energies lack the entropy of the gas that is used up, and so favour a metal that takes more ligands. With two or more ligands on the atom, one search alone can miss a far lower form. "], "members": [{"member": "CaO", "note": "[Ca with 2 OCH₃, 2 H] → [vacancy, 2 H] + Ca(OCH₃)₂.", "r²SCAN+rVV10": 4.27, "HSE06-D3(BJ)": 4.63, "rev-vdW-DF2": 3.86, "RPBE": 2.55, "ωB97M-V": 4.23}, {"member": "MgO", "note": "[Mg with 2 OCH₃, 2 H] → [vacancy, 2 H] + Mg(OCH₃)₂. By a learned potential, the surface with 2 OCH₃ on its Mg atom and 2 H on its O atoms is metastable by about 0.5 eV.", "r²SCAN+rVV10": 3.94, "HSE06-D3(BJ)": 4.28, "rev-vdW-DF2": 3.52, "RPBE": 2.47, "ωB97M-V": 3.79}, {"member": "NiO", "note": "[Ni with 2 OCH₃, 2 H] → [vacancy, 2 H] + Ni(OCH₃)₂. With 2 OCH₃, a form with a ligand on a neighbouring atom may lie lower. In r²SCAN+rVV10 another spin of the surface lies within 0.3 eV, which the other methods didn't calculate and may prefer. HSE06-D3(BJ) is less sure here.", "r²SCAN+rVV10": 3.11, "HSE06-D3(BJ)": 3.08, "rev-vdW-DF2": 2.22, "RPBE": 0.83, "ωB97M-V": 3.08}], "agreement": {"margin": 0.03, "all methods but RPBE": {"on_each_member's_sign": {"agree": 3, "disagree": 0}, "on_each_pair's_order": {"agree": 3, "disagree": 0}}, "all methods": {"on_each_member's_sign": {"agree": 3, "disagree": 0}, "on_each_pair's_order": {"agree": 3, "disagree": 0}}, "HSE06-D3(BJ) against r²SCAN+rVV10": {"on_each_member's_sign": {"agree": 3, "disagree": 0}, "on_each_pair's_order": {"agree": 3, "disagree": 0}, "mean_difference": 0.223, "mean_absolute_difference_as_percent_of_the_mean_size": 6.4, "mean_absolute_difference_in_changes_between_members_as_percent_of_their_mean_size": 33.6}, "rev-vdW-DF2 against r²SCAN+rVV10": {"on_each_member's_sign": {"agree": 3, "disagree": 0}, "on_each_pair's_order": {"agree": 3, "disagree": 0}, "mean_difference": -0.573, "mean_absolute_difference_as_percent_of_the_mean_size": 15.2, "mean_absolute_difference_in_changes_between_members_as_percent_of_their_mean_size": 41.4}, "ωB97M-V against r²SCAN+rVV10": {"on_each_member's_sign": {"agree": 3, "disagree": 0}, "on_each_pair's_order": {"agree": 3, "disagree": 0}, "mean_difference": -0.0733, "mean_absolute_difference_as_percent_of_the_mean_size": 1.9, "mean_absolute_difference_in_changes_between_members_as_percent_of_their_mean_size": 10.3}, "RPBE against r²SCAN+rVV10": {"on_each_member's_sign": {"agree": 3, "disagree": 0}, "on_each_pair's_order": {"agree": 3, "disagree": 0}, "mean_difference": -1.82, "mean_absolute_difference_as_percent_of_the_mean_size": 48.3, "mean_absolute_difference_in_changes_between_members_as_percent_of_their_mean_size": 69.8}}}, {"quantity": "the energy of the whole removal from this site, in eV", "methods_and_checks": ["A model of a step in thermal atomic layer etching. Materials and reagents are varied systematically, so this pair needn't be a known or workable etch. Each value is the energy of its equation's right side less the left, so a large positive one is a very unfavourable step. What isn't in square brackets is a gas. Each gas is the one written molecule, though some would condense or form dimers, as those of Al and Ga do strongly. Plane-wave PAW DFT, with no zero-point terms. Learned potentials proposed the structures, r²SCAN+rVV10 converged them, and any other method is a single point on those. RPBE has no dispersion term, so can put a state that dispersion binds, as it does a large adsorbed molecule, far too high. This sort missed our check against whether acetylacetone etches oxide powders continuously, a little or not at all, which tests only an order. Over 9 cases, the energy of an atom's whole removal from one flat face in r²SCAN+rVV10 put 7 of 20 like pairs (35%) in the measured order, where the mark was 75% and chance gives 50%. So these energies alone don't tell which oxides an acid etches. No other acid was tested. Split afterwards, 4 of 6 pairs of one valence were right, but only 3 of the other 14. The likely reason is that these energies lack the entropy of the gas that is used up, and so favour a metal that takes more ligands. With two or more ligands on the atom, one search alone can miss a far lower form. "], "members": [{"member": "CaO", "note": "[surface] + 2 CH₃OH → [vacancy, 2 H] + Ca(OCH₃)₂.", "r²SCAN+rVV10": 1.96, "HSE06-D3(BJ)": 2.22, "rev-vdW-DF2": 1.84, "RPBE": 1.43, "ωB97M-V": 2.08}, {"member": "MgO", "note": "[surface] + 2 CH₃OH → [vacancy, 2 H] + Mg(OCH₃)₂.", "r²SCAN+rVV10": 2.83, "HSE06-D3(BJ)": 3.11, "rev-vdW-DF2": 2.66, "RPBE": 2.59, "ωB97M-V": 2.84}, {"member": "NiO", "note": "[surface] + 2 CH₃OH → [vacancy, 2 H] + Ni(OCH₃)₂. HSE06-D3(BJ) is less sure here.", "r²SCAN+rVV10": 2.09, "HSE06-D3(BJ)": 2.29, "rev-vdW-DF2": 1.27, "RPBE": 1.19, "ωB97M-V": 2.42}], "agreement": {"margin": 0.03, "all methods but RPBE": {"on_each_member's_sign": {"agree": 3, "disagree": 0}, "on_each_pair's_order": {"agree": 2, "disagree": 1}}, "all methods": {"on_each_member's_sign": {"agree": 3, "disagree": 0}, "on_each_pair's_order": {"agree": 2, "disagree": 1}}, "HSE06-D3(BJ) against r²SCAN+rVV10": {"on_each_member's_sign": {"agree": 3, "disagree": 0}, "on_each_pair's_order": {"agree": 3, "disagree": 0}, "mean_difference": 0.247, "mean_absolute_difference_as_percent_of_the_mean_size": 10.8, "mean_absolute_difference_in_changes_between_members_as_percent_of_their_mean_size": 9.2}, "rev-vdW-DF2 against r²SCAN+rVV10": {"on_each_member's_sign": {"agree": 3, "disagree": 0}, "on_each_pair's_order": {"agree": 2, "disagree": 1}, "mean_difference": -0.37, "mean_absolute_difference_as_percent_of_the_mean_size": 16.1, "mean_absolute_difference_in_changes_between_members_as_percent_of_their_mean_size": 80.5}, "ωB97M-V against r²SCAN+rVV10": {"on_each_member's_sign": {"agree": 3, "disagree": 0}, "on_each_pair's_order": {"agree": 3, "disagree": 0}, "mean_difference": 0.153, "mean_absolute_difference_as_percent_of_the_mean_size": 6.7, "mean_absolute_difference_in_changes_between_members_as_percent_of_their_mean_size": 36.8}, "RPBE against r²SCAN+rVV10": {"on_each_member's_sign": {"agree": 3, "disagree": 0}, "on_each_pair's_order": {"agree": 2, "disagree": 1}, "mean_difference": -0.557, "mean_absolute_difference_as_percent_of_the_mean_size": 24.3, "mean_absolute_difference_in_changes_between_members_as_percent_of_their_mean_size": 75.9}}}, {"quantity": "the energy of the whole removal from the bulk crystal, in eV", "methods_and_checks": ["A model of a step in thermal atomic layer etching. Materials and reagents are varied systematically, so this pair needn't be a known or workable etch. Each value is the energy of its equation's right side less the left, so a large positive one is a very unfavourable step. What isn't in square brackets is a gas. Each gas is the one written molecule, though some would condense or form dimers, as those of Al and Ga do strongly. Plane-wave PAW DFT, with no zero-point terms. Learned potentials proposed the structures, r²SCAN+rVV10 converged them, and any other method is a single point on those. RPBE has no dispersion term, so can put a state that dispersion binds, as it does a large adsorbed molecule, far too high. This sort missed our check against whether acetylacetone etches oxide powders continuously, a little or not at all, which tests only an order. Over 9 cases, the energy of an atom's whole removal from one flat face in r²SCAN+rVV10 put 7 of 20 like pairs (35%) in the measured order, where the mark was 75% and chance gives 50%. So these energies alone don't tell which oxides an acid etches. No other acid was tested. Split afterwards, 4 of 6 pairs of one valence were right, but only 3 of the other 14. The likely reason is that these energies lack the entropy of the gas that is used up, and so favour a metal that takes more ligands. With two or more ligands on the atom, one search alone can miss a far lower form. "], "members": [{"member": "CaO", "note": "[Ca's share of the crystal] + 2 CH₃OH → Ca(OCH₃)₂ + H₂O.", "r²SCAN+rVV10": 2.77, "HSE06-D3(BJ)": 2.94, "rev-vdW-DF2": 2.52, "RPBE": 1.81, "ωB97M-V": 2.8}, {"member": "MgO", "note": "[Mg's share of the crystal] + 2 CH₃OH → Mg(OCH₃)₂ + H₂O.", "r²SCAN+rVV10": 3.28, "HSE06-D3(BJ)": 3.47, "rev-vdW-DF2": 2.92, "RPBE": 2.37, "ωB97M-V": 3.22}, {"member": "NiO", "note": "[Ni's share of the crystal] + 2 CH₃OH → Ni(OCH₃)₂ + H₂O.", "r²SCAN+rVV10": 2.51, "HSE06-D3(BJ)": 2.49, "rev-vdW-DF2": 1.6, "RPBE": 0.89, "ωB97M-V": 2.67}], "agreement": {"margin": 0.03, "all methods but RPBE": {"on_each_member's_sign": {"agree": 3, "disagree": 0}, "on_each_pair's_order": {"agree": 3, "disagree": 0}}, "all methods": {"on_each_member's_sign": {"agree": 3, "disagree": 0}, "on_each_pair's_order": {"agree": 3, "disagree": 0}}, "HSE06-D3(BJ) against r²SCAN+rVV10": {"on_each_member's_sign": {"agree": 3, "disagree": 0}, "on_each_pair's_order": {"agree": 3, "disagree": 0}, "mean_difference": 0.113, "mean_absolute_difference_as_percent_of_the_mean_size": 4.4, "mean_absolute_difference_in_changes_between_members_as_percent_of_their_mean_size": 27.3}, "rev-vdW-DF2 against r²SCAN+rVV10": {"on_each_member's_sign": {"agree": 3, "disagree": 0}, "on_each_pair's_order": {"agree": 3, "disagree": 0}, "mean_difference": -0.507, "mean_absolute_difference_as_percent_of_the_mean_size": 17.8, "mean_absolute_difference_in_changes_between_members_as_percent_of_their_mean_size": 85.7}, "ωB97M-V against r²SCAN+rVV10": {"on_each_member's_sign": {"agree": 3, "disagree": 0}, "on_each_pair's_order": {"agree": 3, "disagree": 0}, "mean_difference": 0.0433, "mean_absolute_difference_as_percent_of_the_mean_size": 2.9, "mean_absolute_difference_in_changes_between_members_as_percent_of_their_mean_size": 28.6}, "RPBE against r²SCAN+rVV10": {"on_each_member's_sign": {"agree": 3, "disagree": 0}, "on_each_pair's_order": {"agree": 3, "disagree": 0}, "mean_difference": -1.16, "mean_absolute_difference_as_percent_of_the_mean_size": 40.8, "mean_absolute_difference_in_changes_between_members_as_percent_of_their_mean_size": 92.2}}}]}